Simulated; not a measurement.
{"formula": "Sr2La2MgRuO8", "space_group": "P-1", "property": "surface energy and work function", "of": {"face": "(0 0 1)", "termination": "half a plane of O, with 2 Sr at 0.52 Å beneath it as cut"}, "method": {"name": "r²SCAN on a slab", "program": "dft", "known_error": "In our r²SCAN tests on four faces of Fe and Ni, work functions were 0.25 to 1.0 eV too low, and Fe's mean surface energy matched measurement; other magnets' are untested."}, "notes": ["The slab was started in the crystal's magnetic order, and no other was tried at the face.", "The surface stress is rough: in our test on one face of a metal, it went from 0.8 to 1.9 N/m with the mesh and the thickness.", "The moments are sizes, for each element's outermost atoms, however deep those lie. Each is within a sphere whose radius is about 0.4 of its atom's shortest bond, so a change in that bond at the face changes the value by that alone.", "The cut leaves half of one plane on each side, and a face that ends in a whole plane can have very different values.", "The cut breaks 31.1 Sr–O (2.64 to 2.89 Å) and 3.9 Ru–O (1.96 Å) bonds per nm², for the two new faces together.", "The slab is bare and stoichiometric. A learned potential (PET-OMat) chose its cut and starting positions, from which r²SCAN relaxed it. A reconstruction may have been missed, and no other thickness was tried.", "The remaining notes are on the crystal's structure and ground state.", "Without a U, r²SCAN can turn an insulating oxide or halide with moments into a metal.", "r²SCAN can give a metal moments that are too large, or that the real one lacks, and can choose the wrong order."], "caution": "Some of these results are doubtful; see the notes after them.", "structure": {"cell": {"a": 6.883, "b": 7.792, "c": 15.185, "alpha": 82.4, "beta": 80.81, "gamma": 73.63}, "sites": [["Sr", "2i", 0.003, 0.4314, 0.2841], ["Sr", "2i", 0.0093, 0.9237, 0.2808], ["Sr", "2i", 0.2444, 0.5742, 0.4655], ["Sr", "2i", 0.2458, 0.0709, 0.4618], ["La", "2i", 0.2375, 0.9329, 0.0362], ["La", "2i", 0.2381, 0.4283, 0.0337], ["La", "2i", 0.4871, 0.432, 0.793], ["La", "2i", 0.4888, 0.9274, 0.7898], ["Mg", "2i", 0.1152, 0.2527, 0.874], ["Mg", "2i", 0.1175, 0.7527, 0.8741], ["Ru", "2i", 0.3712, 0.7531, 0.6249], ["Ru", "2i", 0.3723, 0.2488, 0.6248], ["O", "2i", 0.011, 0.7469, 0.0013], ["O", "2i", 0.0873, 0.342, 0.5871], ["O", "2i", 0.0949, 0.8214, 0.5794], ["O", "2i", 0.1212, 0.5016, 0.8743], ["O", "2i", 0.1434, 0.9951, 0.877], ["O", "2i", 0.1865, 0.6743, 0.167], ["O", "2i", 0.1974, 0.1506, 0.156], ["O", "2i", 0.2414, 0.7544, 0.7468], ["O", "2i", 0.259, 0.2466, 0.7494], ["O", "2i", 0.3445, 0.8426, 0.3324], ["O", "2i", 0.353, 0.3191, 0.3232], ["O", "2i", 0.3636, 0.0035, 0.6238], ["O", "2i", 0.3916, 0.4945, 0.6299], ["O", "2i", 0.4315, 0.1762, 0.9228], ["O", "2i", 0.4459, 0.6502, 0.9097], ["O", "2i", 0.4913, 0.2522, 0.4985]], "relaxed_in": "r²SCAN", "starting_structure": "a calculated one from the Alexandria database", "slab": {"atoms": 112, "thickness_A": 14.9, "surface_cell": {"a": 6.88, "b": 15.16, "gamma": 80.5}}}, "values": {"surface_energy_J_per_m2": 1.31, "work_function_eV": null, "tensile_surface_stress_averaged_over_directions_N_per_m": 0.3, "outer_atoms_move_out_from_slab_middle_A": {"O": -0.05}, "moment_within_spheres_of_topmost_atoms_μB": {"Ru": {"least": 0.84, "greatest": 1.2}}, "their_moment_within_spheres_in_the_crystal_μB": {"Ru": 1.04}}, "ground_state": {"method": "r²SCAN", "program": "dft", "energy_above_hull_meV_per_atom": 19, "magnetic_order": "antiferromagnetic", "kind_of_order_is_decided_in_this_method": false}, "notes_on_the_results": {"notes": ["The crystal has next to no gap, but the slab has one of 0.45 eV, and its Fermi level is taken at the middle of that. So its levels are unreliable, and aren't given as values.", "By its gap, even the slab's middle seems to have lost the crystal's carriers. So the surface energy and stress may depend on the slab's thickness, and needn't be a thick crystal's.", "The remaining notes are on the crystal's structure and ground state.", "The crystal's relaxation began in space group C2/m with 28 atoms in the primitive cell, and didn't keep that symmetry.", "The magnetic order is undecided, since the lowest states are too close to rank with confidence.", "The ground state's Fermi level lies less than 0.1 eV below a gap of about 0.3 eV, with 2 holes between them for every 112 atoms.", "The ground state leaves out spin–orbit coupling, which is strong on Ru, and can change or remove the moments, and with them the order and any gap."]}, "run_times": {"this_property": ["The learned potential PET-OMat, first guess at the structure, which DFT may not use (112 atoms): 13 s on 4 vCPUs (AMD EPYC).", "The learned potential PET-OMat, screening and relaxations of candidate slabs, 6 runs: from 11 s (at most 96 atoms) to 4.5 min (at most 168 atoms, 3 faces) on 16 vCPUs, summing to 13 min.", "r²SCAN relaxation in a fixed cell, 3 runs (112 atoms, spin-polarised, cell with vacuum): from 9.3 min (18 k-points, 7 steps) to 17 min (12 k-points, 9 steps) on 16 vCPUs (AMD EPYC), summing to 38 min.", "r²SCAN single point, 3 runs (112 atoms, spin-polarised, cell with vacuum): from 10 min (32 k-points) to 19 min (24 k-points) on 16 vCPUs, summing to 39 min.", "r²SCAN single point, 3 runs (112 atoms, spin-polarised): from 11 min (144 k-points) to 13 min (160 k-points) on 32 vCPUs (Intel Xeon), summing to 37 min.", "r²SCAN single point with band energies (112 atoms, 32 k-points, bands at 17 k-points, spin-polarised, cell with vacuum): 11 min on 16 vCPUs (AMD EPYC).", "Together these used 47 vCPU-hours.", "These runs were for 3 cuts of its faces together."]}}